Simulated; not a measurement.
{"formula": "Fe3Al2Si3O12", "space_group": "Ia-3d", "property": "the elastic constants, and the bulk, shear and Young's moduli, in a hybrid", "method": {"name": "small strains in a hybrid, starting from the crystal as relaxed in r²SCAN0", "program": "dft", "run_in": "r²SCAN0", "in_general": "The crystal is strained slightly along each independent direction, in the hybrid that relaxed it and its own magnetic order. Each cell's atoms are relaxed on a coarse k-mesh, and r²SCAN's change of stress on a fine one corrects for that, except in a magnetic or correlated insulator, or where a strain nearly closes r²SCAN's gap. The moduli are Hill's means at 0 K. The DFT code relaxes the crystal and each strained cell's atoms, and gives the stresses. Our own scripts combine them and fit the constants."}, "caution": "Some of these results are doubtful; see the notes after them.", "values": {"bulk_modulus_in_GPa": null, "shear_modulus_in_GPa": null, "Young's_modulus_in_GPa": null}, "structure": {"cell": {"a": 11.46}, "sites": [["Fe", "24c", 0.125, 0, 0.25], ["Al", "16a", 0, 0, 0], ["Si", "24d", 0.375, 0, 0.25], ["O", "96h", 0.0343, 0.049, 0.6527]], "relaxed_in": "r²SCAN0", "starting_structure": "a measured one from the Crystallography Open Database"}, "notes_on_the_results": {"notes": ["There are no reliable elastic constants in r²SCAN0. A strained cell lies 0.2 meV per atom lower than it would if its stress were linear in the strain, so the stresses give no reliable elastic constants. That can happen where a strain lets an open shell's orbitals or spins settle into another state, or where the crystal is near an instability.", "A linear fit to the stresses all the same gives, in GPa, C₁₁ = 330, C₁₂ = 120, C₄₄ = 98.3 (atoms relaxed under strains of about 1%, averaged over magnetic domains). Hill's mean of those gives a bulk modulus of 190 GPa and a shear modulus of 101 GPa. These numbers may be far off, and don't count as results."], "on_the_method": {"caveats": ["Its ground state is ferrimagnetic by opposed spins, unequal in size or number, on sites that are all alike in the starting structure."]}}, "run_times": {"this_calculation": ["r²SCAN0 relaxation in a fixed cell for the elastic constants, 7 runs (80 atoms, 4 k-points, spin-polarised): from 27 min (3 steps) to 2.2 h (11 steps) on 32 vCPUs, summing to 12 h."]}}